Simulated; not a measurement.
{"formula": "CaZn2Si2O7·H2O", "space_group": "Aea2", "property": "second-order optical susceptibility", "method": {"name": "r²SCAN perturbation theory to third order, for the electrons at low frequency with the ions held", "program": "The DFT code, with our own scripts for the figures over directions", "known_error": "In our tests on 17 crystals with gaps over 1.5 eV in r²SCAN, a main entry was typically 15% from the one measured with infrared light and at worst 3 times it, in NaNO₂, and small entries were far rougher."}, "notes": ["The response has local fields but no excitons, and keeps r²SCAN's own gap, which is about 4.3 eV on its k-mesh, though a mesh can miss the band edges.", "d is half of χ⁽²⁾, in Voigt's notation with x, y and z along a, b and c. Symmetry, and Kleinman's at low frequency, gives the entries that aren't listed, and all change sign in the inverted crystal.", "A powder's d is Kurtz and Perry's root mean square over orientations, which ignores phase matching. The largest d is a size, without its sign.", "Miller's ratio is the powder's d over the cube of the mean linear susceptibility.", "The groups that contain hydrogen are held in one orientation here. In a real crystal such groups often turn or are disordered, which can average their share of the effect away.", "r²SCAN can make the gap of an oxide of Zn far too narrow and the electrons' response too large, as in our tests it made ZnO's d₃₃ three times what Zu et al. (arXiv:2304.14532) measured.", "The remaining notes are on the crystal's structure and ground state.", "The gap in r²SCAN is typically 20 to 30% too narrow, by our tests."], "values": {"powder_d_pm_per_V": 0.31, "largest_d_with_pump_and_harmonic_polarised_alike_pm_per_V": 0.47, "light_polarised_for_that_d": "at θ = 57° from z and φ = 0° from x", "d_pm_per_V": {"d31": 0.43, "d32": -0.28, "d33": -0.16}, "refractive_indices_for_light_polarised": {"along a": 1.681, "along b": 1.681, "along c": 1.689}, "miller_ratio_pm_per_V": 0.051}, "measured": ["Measured on CaZn2Si2O7(H2O) (junitoite): refractive index 1.664 (at 589 nm)."], "structure": {"cell": {"a": 12.492, "b": 6.292, "c": 8.537}, "sites": [["Ca", "4a", 0, 0, 0], ["Zn", "8b", 0.2472, 0.2421, 0.3824], ["H", "8b", 0.0469, 0.421, 0.8392], ["Si", "8b", 0.1183, 0.0038, 0.6227], ["O", "4a", 0, 0, 0.2684], ["O", "4a", 0, 0, 0.7133], ["O", "8b", 0.122, 0.3014, 0.0042], ["O", "8b", 0.128, 0.2243, 0.5272], ["O", "8b", 0.2069, 0.4936, 0.2628]], "relaxed_in": "r²SCAN", "starting_structure": "a measured one from the Crystallography Open Database"}, "ground_state": {"method": "r²SCAN", "program": "dft", "energy_above_hull_meV_per_atom": 2, "magnetic_order": "none"}, "run_times": {"this_property": ["r²SCAN DFPT Raman tensors and χ⁽²⁾ with their ground state (30 atoms, 18 k-points, 50-point k-mesh for the density and further k-points of its own for the field's response): 1.7 min on 16 vCPUs (AMD EPYC)."]}}